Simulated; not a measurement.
{"formula": "Ti5CrIr4", "space_group": "P4/mmm", "property": "magnetocrystalline anisotropy and orbital moments", "method": {"name": "r²SCAN with spin–orbit coupling, in the projected form, by second variation, summed by tetrahedra", "program": "dft", "known_error": "On 20 ferromagnetic metals in our tests, given their measured structures and orders, it had the measured easy direction for 16 and the anisotropy constant within a factor of two for 10, but another order can reverse its sign. r²SCAN has no unique form for spins that can tilt. On 60 random magnets with small cells, in the DFT code but with smearing, older PAW data and coarser k-meshes, the spin–orbit part in its multicollinear form, which we trust less, differed from the projected form's by a median of 21%, and had the other sign for 6. In the projected form, second variation came within 10% of self-consistent runs for 56 of the 58 of those that had both."}, "notes": ["With so heavy an element, second variation can be a third off a self-consistent result.", "The anisotropy is for 0 K, and includes the dipolar energy. We haven't tested the orbital moments against measurements.", "An element's sites are numbered as they come in the structure.", "The remaining notes are on the crystal's structure and ground state.", "r²SCAN puts the magnetic metals Cr, Fe and Co too low in energy beside many of their compounds, so one that has been made can seem unstable, most of all where that element is among its competing phases.", "r²SCAN can give a metal moments that are too large, or that the real one lacks, and can choose the wrong order."], "caution": "The crystal's structure or ground state is in some doubt; see the notes after the results.", "structure": {"cell": {"a": 3.117, "c": 15.115}, "sites": [["Ti", "1a", 0, 0, 0], ["Ti", "2g", 0, 0, 0.2011], ["Ti", "2g", 0, 0, 0.4057], ["Cr", "1d", 0.5, 0.5, 0.5], ["Ir", "2h", 0.5, 0.5, 0.0995], ["Ir", "2h", 0.5, 0.5, 0.2986]], "relaxed_in": "r²SCAN", "starting_structure": "a calculated one from the Alexandria database"}, "values": {"anisotropy_constant_MJ_per_m3": 0.076, "anisotropy_energy_meV_per_magnetic_atom": 0.07, "easy_axis": "c", "direction_is_clear_of_the_k_point_error": true, "orbital_moments_μB": {"spins along c": {"Ti2": -0.004, "Ti3": 0.001, "Cr": 0.004, "Ir1": 0.005, "Ir2": 0.008}, "spins along a": {"Ti2": -0.002, "Ti3": -0.006, "Cr": 0.007, "Ir1": 0.002, "Ir2": 0.006}}}, "ground_state": {"method": "r²SCAN", "program": "dft", "energy_above_hull_meV_per_atom": 84, "magnetic_order": "antiferromagnetic", "kind_of_order_is_decided_in_this_method": false}, "notes_on_the_results": {"notes": ["In the calculated order, spins are parallel out to 13.94 Å, and opposed in all of the Cr–Cr pairs at 15.12 Å and in all at 15.43 Å. The real crystal's pattern can be another.", "Spin–orbit coupling is added to the collinear state by second variation. In r²SCAN the spin moments within atomic spheres are Ti3 ±0.30, Cr ±1.14 μB.", "The easy axis is c. Spins at right angles to it, along a, cost 0.070 meV per magnetic atom more, so K = 0.076 MJ/m³, to within about 0.012 from the k-points and how they are summed.", "In meV per magnetic atom, the energy along a less that along c is made of +0.070 from spin–orbit coupling in second variation with smearing, +0.007 from removing the smearing and −0.007 from the dipolar fields between the atoms (without a sample's shape). Half the change in each element's spin–orbit energy is Ti −0.018, Cr −0.024, Ir +0.111. That splits what two elements cause together equally between them, and would add up to the first part if second order were exact.", "Orbital moments are means over a site's atoms, projected on orthogonalised (Löwdin) atomic orbitals, in second variation, and positive where parallel to the atom's spin.", "The dipolar part is summed over the spin density of the run without spin–orbit coupling. It leaves out each atom's field on itself, taking an atom to be all the points that lie nearest to it. With touching spheres as the atoms, it would be −0.006 meV per magnetic atom, in place of −0.007.", "In its projected form, r²SCAN sees the spin density only along the direction that is being tested, so a tilt of the spins away from that direction has no exchange field.", "The finest k-mesh has 1,296 points. The directions' energies are summed on it by tetrahedra, which have no smearing but converge more slowly with the k-mesh. The density, the spin and orbital moments and the elements' shares have a Gaussian smearing of 0.1 eV. The PAW data and the cutoff, of 627 eV, are the defaults of the DFT code.", "The remaining notes are on the crystal's structure and ground state.", "Started from a learned potential's guess instead, DFT relaxes the crystal into another form, with space group P4/mmm and 14.70 Å³ per atom, which is 26 meV per atom lower, and which the energy above the hull doesn't count.", "The magnetic order is undecided, since the lowest states are too close to rank with confidence."]}, "run_times": {"this_property": ["r²SCAN single point (20 atoms, 162 k-points, spin-polarised): 77 s on 8 vCPUs (Intel Xeon).", "NumPy and SciPy, dipolar sum over the spin density: 11 s on 8 vCPUs (Intel Xeon).", "r²SCAN single point with force-theorem magnetic anisotropy, continued from the converged state, 2 runs (20 atoms, 162 k-points, spin-polarised): 2.6 min and 9.4 min (1,296-point k-mesh for the non-self-consistent bands) on 8 vCPUs (Intel Xeon).", "Together these used 1.8 vCPU-hours."]}}